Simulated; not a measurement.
{"formula": "Pt2Si", "space_group": "I4/mmm", "property": "Bader charges", "method": {"name": "r²SCAN, with Bader's analysis of the density", "program": "our DFT code", "known_error": "In our tests on over 100 crystals, our DFT code's and VASP's mean charges of an element differed by 0.01 e in the median, and by about 0.3 e at most, in perchlorates, where our DFT code's match a calculation with all the electrons."}, "notes": ["A Bader charge is not an oxidation state: in a salt it's usually smaller, and in an alloy it also counts how the atoms share the space.", "Our own script averages the atoms' charges, and gives any maximum of the density on a bond between two like atoms of a non-metal or metalloid to those atoms.", "Electrons between the atoms, as in an electride, count as an atom's unless the density has a maximum there.", "The values leave out spin–orbit coupling."], "structure": {"cell": {"a": 3.945, "c": 5.952}, "sites": [["Pt", "4d", 0, 0.5, 0.25], ["Si", "2a", 0, 0, 0]], "relaxed_in": "r²SCAN", "starting_structure": "a measured one from the Crystallography Open Database"}, "values": {"mean_charges_e": {"Pt": -0.79, "Si": 1.58}, "mean_basin_volumes_Å3": {"Pt": 19.3, "Si": 7.7}}, "ground_state": {"method": "r²SCAN", "program": "our DFT code", "energy_above_hull_meV_per_atom": 0, "magnetic_order": "none"}, "run_times": {"this_property": ["Our DFT code, r²SCAN single point with Bader charges (3 atoms, 17×17×17 k-mesh): 13 s on 4 vCPUs (AMD EPYC)."]}}